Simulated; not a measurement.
{"formula": "V2WPd", "space_group": "Cmmm", "property": "optical response and colour of a metal", "method": {"name": "r²SCAN", "program": "dft", "known_error": "In our tests on 21 metals, its reflectance near 633 nm missed the measured one by 4 percentage points in the median, but by 19 to 28 in copper, TiN and AuAl₂, and in an earlier test by 38 in VN."}, "notes": ["The spectrum is that of independent particles, without local fields or spin–orbit coupling. The free electrons' damping isn't calculated, but taken as 0.1 eV. The transitions between bands are smeared by 0.1 eV, and their lifetimes, which would smooth peaks and dips, are left out.", "A reflectance is a flat surface's at normal incidence, and the colour is that of its mirror reflection in daylight. They and ε are means over polarisations. The film is free-standing and has that mean ε, and the sunlight is AM1.5G. The sphere is far smaller than the wavelength, and a value for a range is a mean over photon energy.", "These are the figures of the magnetic order that is given, and can change much with that order. The plasma energy and colour can be far off if the moments are false.", "The lowest plasmon is taken as the first energy at which ε₁ rises through zero with an ε₂ under 2, or under 5 if that zero is sharp. The strongest peak of energy loss can lie far higher. Over 8 eV ε₁ often grazes zero, so the plasmon can be many eV wide, and another zero could have counted. Its energy hasn't been tested against measurement.", "The remaining notes are on the crystal's structure and ground state.", "r²SCAN can give a metal moments that are too large, or that the real one lacks, and can choose the wrong order."], "structure": {"cell": {"a": 3.179, "b": 4.278, "c": 8.525}, "sites": [["V", "4k", 0, 0, 0.2529], ["W", "2b", 0.5, 0, 0], ["Pd", "2c", 0.5, 0, 0.5]], "relaxed_in": "r²SCAN", "starting_structure": "a calculated one from the Alexandria database"}, "values": {"unscreened_plasma_energy_of_free_electrons_eV": 4.27, "least_unscreened_plasma_energy_over_polarisations_eV": 3.16, "polarisation_of_plasmon_and_onset": "along b", "lowest_plasmon_eV": 10.96, "interband_onset_eV": null, "reflectance_percent": {"450 nm": 57, "550 nm": 59, "633 nm": 60, "650 nm": 60}, "permittivity_at_633_nm": {"ε1": -0.16, "ε2": 30}, "interband_ε2": {"0.5 eV": 102, "0.75 eV": 67, "1 eV": 45, "1.25 eV": 37, "1.5 eV": 34, "2 eV": 29, "3 eV": 20, "5 eV": 12}, "plasmonic_quality_−ε1/ε2_at_633_nm": 0.01, "colour_CIELAB": {"L*": 82, "a*": -1, "b*": 2, "C*": 2}, "sunlight_absorbed_by_an_opaque_piece_percent": 37, "daylight_through_a_10_nm_film_percent": 15, "width_of_hyperbolic_range_eV": 0.0, "absorption_of_a_small_sphere_in_water_um2_per_um3": {"400 to 700 nm": 11, "700 to 1350 nm": 3.9}, "mean_interband_ε2_from_800_to_2500_nm": 53}, "ground_state": {"method": "r²SCAN", "program": "dft", "energy_above_hull_meV_per_atom": 66, "magnetic_order": "antiferromagnetic"}, "notes_on_the_results": {"notes": ["The free electrons' plasma energy is 4.27 eV (4.4 along a, 5.1 along b and 3.2 along c). The plasmon is given for light polarised along b, where the crystal conducts best. That polarisation's ε₁ first rises through zero at 1.85 eV, but with an ε₂ of 27 that is too damped to count as a plasmon. The lowest zero that is sharp, or has little loss, is the plasmon at 10.96 eV.", "For light polarised along b, the ε₂ of the transitions between bands is already over 1 at 0.3 eV, the lowest energy that is looked at, so no onset is given. A clear window, in which it stays under 1 just above the plasmon, is looked for only where the plasmon lies under 5 eV.", "At 633 nm, by axis, ε is −1.6 + 29i along a, 2.0 + 26i along b and −0.91 + 34i along c. Depending on the polarisation, it reflects 60% along a, 57% along b and 62% along c, a contrast of 5 points.", "The absorption of a small sphere of it in water has no strong, clear peak between 0.5 and 5 eV, but rises to 40 μm² per μm³ by 5 eV. The sphere's plasmon needs ε₁ near −3.5 and a small ε₂.", "From 1.29 eV to 2.30 eV, ε₁ is negative for one polarisation and positive for another, and that is the widest of several such stretches. But to count as hyperbolic it has to be larger in size than ε₂ in both, and no such range is 0.05 eV wide. Within that stretch it comes nearest at 1.49 eV, where ε is −2.1 + 35i along a, −6.0 + 35i along b and 5.8 + 33i along c."]}, "run_times": {"this_property": ["r²SCAN single point with independent-particle optics (8 atoms, 2,352 k-points, 588-point k-mesh for the optics, 137 bands, k·p interpolation between the k-points, spin-polarised): 5.0 min on 16 vCPUs (Intel Xeon)."]}}